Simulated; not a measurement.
{"formula": "MgRh4", "space_group": "I4/m", "property": "surface energy and work function", "of": {"face": "(1 1 0)", "terminations": ["Mg, with Rh at 0.89 Å beneath it as cut", "Rh, with Rh at 0.86 Å and Rh at 1.66 Å beneath it as cut"]}, "method": {"name": "r²SCAN on a slab", "program": "dft", "known_error": "In our r²SCAN tests, work functions were 0.2 eV too low on average and up to 0.7 (37 faces of 16 crystals), and five elements' mean surface energies within 21% of measurement; compounds' are untested."}, "notes": ["The surface stress is rough: in our test on one face of a metal, it went from 0.8 to 1.9 N/m with the mesh and the thickness.", "The cut breaks 36.5 Mg–Rh (2.70 to 2.74 Å) and 24.3 Rh–Rh (2.73 to 2.77 Å) bonds per nm², for the two new faces together.", "The slab's two sides differ, so its energy and stress are their means, and any pair of numbers is in the order of the terminations.", "The slab is bare and stoichiometric. A learned potential (PET-OMat) chose its cut and starting positions, from which r²SCAN relaxed it, with its middle held. A reconstruction may have been missed, and no other thickness was tried."], "values": {"mean_surface_energy_J_per_m2": 2.21, "work_function_eV": [3.39, 4.58], "mean_tensile_surface_stress_averaged_over_directions_N_per_m": 2.1, "outer_atoms_move_out_from_slab_middle_A": [{"Mg": -0.01}, {"Rh": -0.16}]}, "structure": {"cell": {"a": 6.07, "c": 3.832}, "sites": [["Mg", "2a", 0, 0, 0], ["Rh", "8h", 0.1933, 0.4003, 0]], "relaxed_in": "r²SCAN", "starting_structure": "a calculated one from the Alexandria database", "slab": {"atoms": 20, "thickness_A": 17.2, "surface_cell": {"a": 3.83, "b": 4.7, "gamma": 65.9}}}, "ground_state": {"method": "r²SCAN", "program": "dft", "energy_above_hull_meV_per_atom": 50, "magnetic_order": "none"}, "notes_on_the_results": {"notes": ["Another cut of this face gives 2.22 J/m²."]}, "run_times": {"this_property": ["The learned potential PET-OMat, first guess at the structure, which DFT may not use (5 atoms): 7 s on 4 vCPUs (Intel Xeon).", "The learned potential PET-OMat, screening and relaxations of candidate slabs, 3 runs (at most 112 atoms): from 20 s (1 face) to 78 s (15 faces) on 16 vCPUs (Intel Xeon), summing to 2.0 min.", "r²SCAN relaxation in a fixed cell, 5 runs (cell with vacuum): from 33 s (30 atoms, 48 k-points, 5 steps) to 2.0 min (50 atoms, 32 k-points, 6 steps) on 16 vCPUs, summing to 5.1 min.", "r²SCAN single point, 8 runs: from 35 s (5 atoms, 3,600 k-points) to 2.4 min (50 atoms, 72 k-points, cell with vacuum) on 16 vCPUs (Intel Xeon), summing to 10 min.", "r²SCAN single point, 2 runs (5 atoms, 2,880 k-points): 49 to 50 s each on 4 vCPUs (Intel Xeon).", "Together these used 4.7 vCPU-hours.", "These runs were for 5 cuts of its faces together."]}}